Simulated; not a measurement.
{"formula": "Pd12Al3Sb", "space_group": "P4/mmm", "property": "Mössbauer parameters", "of": {"nucleus": "121Sb"}, "method": {"name": "r²SCAN", "program": "dft", "known_error": "In our tests its isomer shifts missed 16 measured ones by 0.5 mm/s on average, and its quadrupole couplings missed 83 measured ones of various elements, three of them Sb's, by 10% in the median."}, "notes": ["The parameters are for atoms at rest. Velocities are for the γ ray of 37.13 keV. The coupling is eQVzz, for the ground level's tabulated quadrupole moment Q of −543 mb (Stone, IAEA, INDC(NDS)-0833, 2021).", "The isomer shift is against InSb, from the density at the nucleus by a straight line that is fitted to the measured shifts of 16 sites. In our tests that line put InSb itself at +0.47 mm/s, and not at zero. How well it ranks similar crystals hasn't been tested.", "Spin–orbit coupling is left out, which can move the gradients at and beside Sb. In our tests it moved some heavy elements' by next to nothing, and Bi's in Bi₂Se₃ by over half."], "structure": {"cell": {"a": 3.918, "c": 15.566}, "sites": [["Pd", "1a", 0, 0, 0], ["Pd", "1b", 0, 0, 0.5], ["Pd", "2g", 0, 0, 0.2455], ["Pd", "4i", 0, 0.5, 0.1222], ["Pd", "4i", 0, 0.5, 0.3673], ["Al", "1c", 0.5, 0.5, 0], ["Al", "2h", 0.5, 0.5, 0.2418], ["Sb", "1d", 0.5, 0.5, 0.5]], "relaxed_in": "r²SCAN", "starting_structure": "a calculated one from the Alexandria database"}, "values": {"sites": {"Sb": {"isomer_shift_mm_per_s": 0.24, "quadrupole_coupling_mm_per_s": -1.81, "Vzz_1e21_V_per_m2": 4.13, "asymmetry": 0, "Vzz_axis": "along c"}}}, "ground_state": {"method": "r²SCAN", "program": "dft", "energy_above_hull_meV_per_atom": 42, "magnetic_order": "none"}, "notes_on_the_results": {"notes": ["By Löwdin's projections, Sb's valence shell holds 1.63 s and 3.07 p electrons, of which the p orbital along the axis of Vzz holds 1.00 electrons, and the two across it 1.04 each on average. These counts move charge from anions to cations, so they compare only between sites with like neighbours, and to about 0.03 electron. In our tests an imbalance of under 0.2 electron followed the gradient poorly. In a few test crystals an s electron was worth about −19 mm/s of shift, and a p electron +1."]}, "run_times": {"this_property": ["r²SCAN single point with electric field gradients (16 atoms, 768 k-points): 17 s on 16 vCPUs (AMD EPYC).", "r²SCAN single point with electric field gradients (16 atoms, 392 k-points): 32 s on 4 vCPUs (AMD EPYC).", "r²SCAN single point (16 atoms, 864 k-points): 14 s on 16 vCPUs (AMD EPYC).", "Together these used 10 vCPU-minutes."]}}